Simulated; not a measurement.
{"formula": "Pd4Cu5Au", "space_group": "P4/mmm", "property": "Mössbauer parameters", "of": {"nucleus": "197Au"}, "method": {"name": "r²SCAN", "program": "dft", "known_error": "Those of linear gold(I) were 11 to 38% too small, and those of square-planar gold(III) up to 1.9 mm/s off, most of all where the measured one is near zero."}, "notes": ["Spin–orbit coupling is left out, which can move the gradients at and beside Au. In our tests it moved some heavy elements' by next to nothing, and Bi's in Bi₂Se₃ by over half."], "structure": {"cell": {"a": 3.016, "c": 14.793}, "sites": [["Pd", "2g", 0, 0, 0.0988], ["Pd", "2g", 0, 0, 0.2965], ["Cu", "1c", 0.5, 0.5, 0], ["Cu", "2h", 0.5, 0.5, 0.197], ["Cu", "2h", 0.5, 0.5, 0.3941], ["Au", "1b", 0, 0, 0.5]], "relaxed_in": "r²SCAN", "starting_structure": "a calculated one from the Alexandria database"}, "values": {"sites": {"Au": {"isomer_shift_mm_per_s": null, "quadrupole_splitting_mm_per_s": -0.72, "Vzz_1e21_V_per_m2": -6.82, "asymmetry": 0, "Vzz_axis": "along c"}}}, "ground_state": {"method": "r²SCAN", "program": "dft", "energy_above_hull_meV_per_atom": 14, "magnetic_order": "none"}, "notes_on_the_results": {"notes": ["The parameters are for atoms at rest. Velocities are for the γ ray of 77.3 keV. The splitting has the sign of eQVzz, for the ground level's tabulated quadrupole moment Q of +547 mb (Stone, IAEA, INDC(NDS)-0833, 2021).", "At Au the isomer shift comes out as +1.26 mm/s.", "By Löwdin's projections in the DFT code, Au's d orbitals hold 9.76 electrons, and dxy + dx²−y² − (dxz + dyz)/2 − dz² is 0.00, with z along the axis of Vzz. These counts move charge from anions to cations, so they compare only between sites with like neighbours, and to about 0.03 electron. A positive imbalance makes Vzz more positive, but uneven p orbitals, which aren't counted, often outweigh it.", "The isomer shift is against a source in Pt, from the density at the nucleus by a straight line that is fitted to the measured shifts of 12 sites. It misses those by nearly a fifth of their range, so the shift isn't given as a value."]}, "run_times": {"this_property": ["r²SCAN single point with electric field gradients (10 atoms, 2,888 k-points): 70 s on 4 vCPUs (Intel Xeon).", "r²SCAN single point with electric field gradients on a coarser k-mesh as a check (10 atoms, 1,350 k-points): 68 s on 4 vCPUs (Intel Xeon).", "r²SCAN single point (10 atoms, 676 k-points): 47 s on 4 vCPUs (AMD EPYC).", "Together these used 12 vCPU-minutes."]}}